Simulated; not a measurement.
{"formula": "C22H32CuF2N4O6", "space_group": "P-1", "property": "refractive index and optical absorption", "method": {"name": "r²SCAN+rVV10 by independent particles, moved to HSE06's gap, without excitons, local fields, phonons or spin–orbit coupling", "program": "dft", "known_error": "We have no test on magnets, and in our tests on 54 other crystals with direct gaps over 1.2 eV, it missed the refractive index measured below the gap by 3% on average."}, "notes": ["The onsets share the error of HSE06's gap. In our tests on nine magnetic oxides of copper, HSE06's gap was always wider than the measured one, by 1.4 eV on average.", "Coordinates of k are in the reciprocal axes of the conventional cell.", "The remaining notes are on the crystal's structure and ground state.", "r²SCAN binds monovalent Cu in oxides too weakly against divalent Cu and the metal, by about 0.1 eV for each Cu atom in our test against measurement. So it makes Cu₂O unstable against CuO and Cu, though the real one is stable.", "Without a U, the gap in r²SCAN+rVV10 of a compound with moments on an open d shell can be several times too narrow.", "r²SCAN+rVV10 can choose the wrong magnetic order, or give one to a crystal that really has none."], "caution": "Some of these results are doubtful; see the notes after them.", "values": {"refractive_index_at_long_wavelengths": 1.64, "electronic_permittivity": 2.68, "refractive_index_at_589_nm": 1.66, "refractive_index_at_589_nm_by_polarisation": {"at 31° from b": 1.54, "at 47° from a": 1.7, "at 37° from c": 1.73}, "birefringence_at_long_wavelengths": 0.179, "birefringence_at_589_nm": 0.193, "abbe_number": 47, "onset_of_direct_absorption_at_1_per_μm_eV": 5.55, "onset_above_band_gap_eV": 1.61, "onset_of_direct_absorption_at_10_per_μm_eV": 6.47, "direct_absorption_at_589_nm_per_μm": 0, "efficiency_of_an_ideal_solar_cell_0.5_μm_thick_by_direct_absorption_percent": 0.0}, "structure": {"cell": {"a": 7.002, "b": 7.154, "c": 11.942, "alpha": 103.54, "beta": 100.63, "gamma": 100.42}, "sites": [["N", "2i", 0.2073, 0.1756, 0.1474], ["N", "2i", 0.1997, 0.8725, 0.9298], ["H", "2i", -0.0264, 0.7795, 0.3738], ["H", "2i", 0.0538, 0.1394, 0.2772], ["H", "2i", 0.0583, 0.5709, 0.8608], ["H", "2i", 0.1788, 0.2577, 0.871], ["H", "2i", 0.1705, 0.531, 0.0816], ["H", "2i", 0.1888, 0.3862, 0.3026], ["H", "2i", 0.1667, 0.8357, 0.2263], ["H", "2i", 0.1866, 0.6665, 0.7658], ["H", "2i", 0.289, 0.0845, 0.1774], ["H", "2i", 0.2845, 0.833, 0.9956], ["H", "2i", 0.2974, 0.9681, 0.9027], ["H", "2i", 0.3143, 0.2543, 0.5605], ["H", "2i", 0.3639, 0.5205, 0.0075], ["H", "2i", 0.4465, 0.4319, 0.1973], ["H", "2i", 0.4443, 0.2419, 0.0716], ["H", "2i", 0.4927, 0.6916, 0.5904], ["Cu", "1a", 0, 0, 0], ["C", "2i", 0.0957, 0.2545, 0.2342], ["C", "2i", 0.0932, 0.6999, 0.8282], ["C", "2i", 0.1302, 0.7761, 0.3892], ["C", "2i", 0.2265, 0.7356, 0.4895], ["C", "2i", 0.2483, 0.4298, 0.0355], ["C", "2i", 0.2399, 0.8092, 0.3072], ["C", "2i", 0.3498, 0.3235, 0.1169], ["C", "2i", 0.4247, 0.724, 0.5102], ["C", "2i", 0.4449, 0.1647, 0.7663], ["C", "2i", 0.4401, 0.7999, 0.3244], ["C", "2i", 0.4693, 0.2451, 0.5739], ["O", "2i", 0.1076, 0.2945, 0.9355], ["O", "2i", 0.2837, 0.2206, 0.7617], ["O", "2i", 0.4827, 0.9167, 0.1578], ["F", "2i", 0.1224, 0.7049, 0.5707]], "relaxed_in": "r²SCAN+rVV10", "starting_structure": "a measured one from the Crystallography Open Database"}, "ground_state": {"method": "r²SCAN+rVV10", "program": "dft", "energy_above_hull_meV_per_atom": 185, "magnetic_order": "ferromagnetic", "kind_of_order_is_decided_in_this_method": false}, "notes_on_the_results": {"notes": ["Every transition is moved up by 2.21 eV, which makes the least direct gap 4.33 eV, as in HSE06. The band gap in HSE06 is 3.94 eV, and without a phonon or the flip of a spin nothing is absorbed between the two.", "The transition across r²SCAN+rVV10's least direct gap, at the zone-boundary point k = (0.5, 0, −0.5), is forbidden or nearly so: its Kane energy 2|p|²/m is under 0.01 eV. The first transition at that point whose mean Kane energy is 1 eV or more lies 2.38 eV higher.", "Direct absorption that is under 1 per μm, but can still matter in a thick piece, begins at the least direct gap of 4.33 eV.", "Some polarisation reaches 1 per μm at 5.38 eV, and at 6.33 eV all of them do, a spread of 0.95 eV. The first polarisation lies at 20° from a and the last at 36° from c, 66° apart. In between, the strongest absorption falls back to 0.72 per μm, at 5.77 eV.", "Up to 11 eV, the mean ε₂, smoothed by 0.1 eV, has peaks of 1.9 at 6.6 eV, 4.2 at 7.0 eV, 3.8 at 7.4 eV and 1.5 at 9.7 eV.", "The shift exceeds the gap that it corrects, so the strength of the absorption near the edge is uncertain. Where that absorption is strong, the index is uncertain too, even at long wavelengths. In a magnet one shift for all transitions is crude, and those within an ion's own shell, which colour many such crystals, are missing. Local fields, which are strong in a molecule or a molecular ion, would lower the index most along its bonds, and can halve the birefringence, though they hardly changed a carbonate's.", "The remaining notes are on the crystal's structure and ground state.", "Its volume ends 6% smaller than in the measured structure from which it began. The calculation leaves out thermal and zero-point expansion.", "The magnetic order is undecided, since the lowest states are too close to rank with confidence. The spins lie 7.0 Å or more apart and hardly couple, so they would be paramagnetic at all but the lowest temperatures."]}, "run_times": {"this_property": ["HSE06 single point with band energies (67 atoms, 18 k-points, bands at 6 k-points, spin-polarised): 38 s on 32 vCPUs (AMD EPYC).", "r²SCAN+rVV10 single point with independent-particle optics (67 atoms, 80 k-points, 251 bands, k·p interpolation between the k-points, spin-polarised): 3.9 min on 16 vCPUs (Intel Xeon).", "r²SCAN+rVV10 single point with independent-particle optics (67 atoms, 80 k-points, 1 k-point for the optics, 84 empty bands, spin-polarised): 2.9 min on 16 vCPUs (Intel Xeon).", "Together these used 2.1 vCPU-hours."]}}